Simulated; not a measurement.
{"formula": "Si", "space_group": "Fd-3m", "property": "the elastic constants, and the bulk, shear and Young's moduli", "method": {"name": "small strains, starting from the crystal as relaxed in PBE+D3", "program": "our DFT code", "run_in": "PBE+D3", "as_run": ["Our DFT code strained the relaxed crystal, in PBE+D3."], "in_general": "The cell is strained slightly along each independent direction, its atoms are relaxed, and the elastic constants are read from the stresses, in the ground state's own method and magnetic order. The moduli are Hill's means for a dense polycrystal at 0 K. They say how a perfect crystal gives at first, and nothing of when it yields or breaks. Our DFT code, VASP or ABINIT gives the forces and stresses, and our own scripts fit the constants to them. Outside our DFT code they also relax the atoms, and they correct VASP's stress for its cutoff."}, "notes": ["Our DFT code strained the relaxed crystal, in PBE+D3."], "values": {"bulk_modulus_in_GPa": 92, "shear_modulus_in_GPa": 63, "Young's_modulus_in_GPa": 154}, "structure": {"origin_choice": 2, "cell": {"a": 5.421}, "sites": [["Si", "8a", 0.125, 0.125, 0.125]], "relaxed_in": "PBE+D3", "starting_structure": "a measured one from the Crystallography Open Database"}, "notes_on_the_results": {"notes": ["Elastic constants in GPa (atoms relaxed under strains of about 1%): C₁₁ = 156, C₁₂ = 59.8, C₄₄ = 76.2.", "A polycrystal, by Hill's mean: bulk modulus 91.8 GPa, shear modulus 63.3 GPa, Young's modulus 154 GPa, Poisson's ratio 0.22."]}, "run_times": {"this_calculation": ["Our DFT code, PBE+D3 relaxation in a fixed cell for the elastic constants, 2 runs (2 atoms, 11×11×11 k-mesh, 3 steps): 5 to 7 s each on 4 vCPUs (Intel Xeon)."]}}